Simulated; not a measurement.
{"formula": "MgGaAlGe", "space_group": "Pm", "property": "orbital make-up of the electronic states", "method": {"name": "r²SCAN, with Löwdin's projections of the states", "program": "our DFT code", "known_error": "In our tests on 61 crystals, our DFT code and VASP agreed within 0.05 eV on a centre and 1 point on a share nine times in ten, but another choice of orbitals often changes a share by 10 to 60% of itself, and typically moves a centre by 0.1 eV, or by 0.3 for an early metal's d and 0.7 for a metal's p."}, "notes": ["Our DFT code projects the states on free atoms' orbitals, made orthogonal by Löwdin's method, and our own script averages over energy, so counts and shares are approximate.", "A shell's centre is the mean energy of the middle 80% of its filled states, over all its element's atoms, and its marks are the means around their 10% and 90% points. Its count includes its share of the bonds, so a formally empty shell has one too.", "Energies are from the Fermi level, and states are counted down to −17 eV. A shell may have gaps between its marks, so its centre is a mean and needn't be a level. Weight in a distant band can pull a mark far out, and the centre too.", "Densities of states are of both spins, and are converged to about 5%, except beside narrow peaks and in dips. Those at the Fermi level are averaged over about 0.1 eV, so beside a steep edge they take in its tail.", "The rest of the states lies in shells that aren't named, such as most elements' outer s, or in no orbital, as between the atoms. Most metals' empty p shells aren't projected on, so their neighbours' counts and shares take in part of that weight."], "structure": {"cell": {"a": 4.406, "b": 3.213, "c": 5.582, "beta": 110.64}, "sites": [["Mg", "1a", 0, 0, 0], ["Ga", "1a", 0.0727, 0, 0.5152], ["Al", "1b", 0.535, 0.5, 0.4231], ["Ge", "1b", 0.4625, 0.5, 0.9064]], "relaxed_in": "r²SCAN", "starting_structure": "a calculated one from the Alexandria database"}, "values": {"filled_shells": {"Ga 4s": {"electrons_per_atom": 1.2, "centre_eV": -6.13, "lower_mark_eV": -10.3, "upper_mark_eV": -1.6}, "Ga 4p": {"electrons_per_atom": 2.3, "centre_eV": -3.93, "lower_mark_eV": -9.2, "upper_mark_eV": -0.8}, "Al 3p": {"electrons_per_atom": 2.0, "centre_eV": -4.5, "lower_mark_eV": -9.6, "upper_mark_eV": -1.1}, "Ge 4s": {"electrons_per_atom": 1.6, "centre_eV": -8.31, "lower_mark_eV": -11.1, "upper_mark_eV": -2.8}, "Ge 4p": {"electrons_per_atom": 3.2, "centre_eV": -3.18, "lower_mark_eV": -7.2, "upper_mark_eV": -0.8}}, "states_at_the_fermi_level_per_eV_per_atom": 0.27, "mean_states_per_eV_per_atom_in_ranges_from_the_fermi_level": {"−1.5 to 0 eV": 0.32, "−0.3 to 0 eV": 0.28, "0 to 0.3 eV": 0.28, "0 to 1.5 eV": 0.35}, "shares_at_the_fermi_level_percent": {"Ge 4p": 26, "Ga 4p": 25, "Al 3p": 15, "Ga 4s": 7, "Ge 4s": 4, "the rest": 23}, "states_at_the_fermi_level_per_eV_per_atom_of_its_element": {"Ga 4s": 0.075, "Ga 4p": 0.27, "Al 3p": 0.17, "Ge 4s": 0.047, "Ge 4p": 0.28}}, "ground_state": {"method": "r²SCAN", "program": "our DFT code", "energy_above_hull_meV_per_atom": 175, "magnetic_order": "none"}, "notes_on_the_results": {"notes": ["Within 1.5 eV of the Fermi level the density of states, per eV and atom and averaged over about 0.1 eV, is highest (0.43) at the upper end of that range. Within 1.5 eV of the Fermi level it is lowest (0.27) at −0.05 eV."]}, "run_times": {"this_property": ["Our DFT code, r²SCAN single point with density of states (4 atoms, 693 k-points, 4,160-point k-mesh for the density of states): 31 s on 16 vCPUs (Intel Xeon)."]}}